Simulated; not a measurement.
{"formula": "SrFeRuAs2", "space_group": "I-4m2", "property": "electric field gradients and quadrupole couplings", "method": {"name": "r²SCAN", "program": "dft", "known_error": "In our tests on 74 crystals, none a known magnet or with a U, 83 quadrupole couplings lay typically 10% from the measured ones, but small ones can be far off, and in four salts with nearly degenerate d orbitals Fe's Mössbauer splittings were mostly 1.6 to 3 times too large."}, "notes": ["The gradients are for atoms at rest. Vzz is the tensor's principal value of largest size. A coupling is the size of eQVzz/h, for the isotope's tabulated quadrupole moment Q (Stone, IAEA, INDC(NDS)-0833, 2021).", "The gradients are those of the magnetic state, whose order, uneven filling of the orbitals or slight distortion can give a site a gradient or an asymmetry that the structure's symmetry forbids. Where it makes a site's atoms differ, the largest is given. An NQR line leaves out the hyperfine field of that order, which would split it.", "The remaining notes are on the crystal's structure and ground state.", "r²SCAN puts the magnetic metals Cr, Fe and Co too low in energy beside many of their compounds, so one that has been made can seem unstable, most of all where that element is among its competing phases.", "r²SCAN can give a metal moments that are too large, or that the real one lacks, and can choose the wrong order."], "caution": "Some of these results are doubtful; see the notes after them.", "values": {"sites": {"Sr": {"Vzz_1e21_V_per_m2": -3.14, "asymmetry": 0.02, "isotope": "87Sr", "quadrupole_coupling_size_MHz": 23.1, "highest_NQR_line_MHz": 3.86}, "Fe": {"Vzz_1e21_V_per_m2": 1.73, "asymmetry": 0.01}, "Ru": {"Vzz_1e21_V_per_m2": 2.33, "asymmetry": 0.07, "isotope": "101Ru", "quadrupole_coupling_size_MHz": 25.9, "highest_NQR_line_MHz": 7.76}, "As": {"Vzz_1e21_V_per_m2": -1.94, "asymmetry": 0.01, "Vzz_axis": "at right angles to c", "isotope": "75As", "quadrupole_coupling_size_MHz": 14.6, "highest_NQR_line_MHz": 7.3}}}, "structure": {"cell": {"a": 3.999, "c": 12.346}, "sites": [["Sr", "2a", 0, 0, 0], ["Fe", "2c", 0, 0.5, 0.25], ["Ru", "2d", 0, 0.5, 0.75], ["As", "4e", 0, 0, 0.3612]], "relaxed_in": "r²SCAN", "starting_structure": "a calculated one from the Open Quantum Materials Database"}, "ground_state": {"method": "r²SCAN", "program": "dft", "energy_above_hull_meV_per_atom": 59, "magnetic_order": "antiferromagnetic"}, "notes_on_the_results": {"notes": ["Among the atoms of As, Vzz lies along 2 different directions.", "By Löwdin's projections, As's p orbital along the axis of Vzz holds 1.31 electrons, and the two across it 1.23 each on average. These counts move charge from anions to cations, so they compare only between sites with like neighbours, and to about 0.03 electron. In our tests an imbalance of under 0.2 electron followed the gradient poorly.", "At Sr, Fe and Ru, a coarser mesh of k-points may change the gradient by up to a quarter, or by 0.04 × 10²¹ V/m² where it is small."]}, "run_times": {"this_property": ["r²SCAN single point with electric field gradients, 2 runs (10 atoms, spin-polarised): 93 s (972 k-points) and 4.3 min (2,048 k-points) on 16 vCPUs (AMD EPYC).", "r²SCAN single point (10 atoms, 504 k-points, spin-polarised): 69 s on 16 vCPUs (AMD EPYC).", "Together these used 1.9 vCPU-hours."]}}